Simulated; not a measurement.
{"material": "NbIr on AlGaN₂(10-10)", "family": "contacts to nitride semiconductors", "design": {"semiconductor": "AlGaN2", "face": "(10-10)", "contact": "NbIr"}, "name": "NbIr on AlGaN₂(10-10)", "semiconductor": "AlGaN2", "semiconductor_face": "(10-10)", "contact": "NbIr", "contact_structure": "relaxed from COD 2310164", "contact_space_group": "P4/mmm", "spin": "none, so any magnetic order is left out", "terminating_element": null, "segregated_element": null, "method": "Periodic cells of alternating semiconductor and contact, each with two interfaces and its own orientation of the contact, which takes the strain. The learned potential PET-MAD chose each cell's endings and arrangement. Our DFT code then relaxed all but the semiconductor's middle in r²SCAN (PAW, 480 eV). A barrier joins r²SCAN's Fermi level to the bulk's HSE06 band edges through the electrostatic potential in that middle, with spin–orbit coupling in the valence edge. It is the named face's, and the interface energy is the mean of that face's and the opposite one's. The interface energy is against the bulk semiconductor and the strained contact, whose strain energy is the learned potential's, at the chemical potentials given, which are in the middle of any range that is left free, and against the pure element for any added atoms. That with no reservoir has each cell at the potentials that favour it least, of those that the two crystals allow with the difference between the two mixed elements held as given. A relaxation has settled once its forces are under 0.12 eV/Å and the next step promises under 0.03 eV, or once they are under 0.35 eV/Å and two steps have gained under 0.03 eV.", "check_against_measurements": {"summary": "This method failed its comparison with measurements on such contacts. Against published electron barriers of 13 contacts on GaN and AlN, it was 1.16 eV off (root mean square), though studies of n-type and p-type layers differ by more than that among themselves. Within one study, the difference between two contacts was 1.00 eV off, which is worse than the 0.42 eV of predicting none. AlGaN₂, BN, most compounds and interface energies are unchecked. That comparison came before the search was made to favour stoichiometric faces, and a rerun of most of its cases was still worse than predicting none. The calculated gaps of GaN and AlN are 3.15 and 5.61 eV, against a measured 3.43 (Liu et al., MRS Proceedings) and 6.02 (Physical Review B 82, 075208, 2010). So these values are this method's, and aren't known to be a real contact's.", "properties": {}}, "notes": ["with one cell, the barrier is that of the arrangement found, and another search could give a different one", "this face is nonpolar, but the ordered crystal's two sides differ, so the barrier is one side's, and is rough, as the potential's slope in the semiconductor's middle is followed in a straight line to the face", "every interface is clean and at 0 K; the search lets the outer 3 to 4 Å of each crystal mix, which for a reactive metal can take up most or all of the contact, as that may be only 11 Å thick", "the search is short and can miss the lowest arrangement, and the barriers have no image lowering or band bending", "the k-mesh is shifted to leave out the zone's centre, so states at a band's very edge aren't sampled; a negative barrier means that the Fermi level lies in the band, and its size is rough", "VASP supplied the band edges' small steps from the k-mesh to the true extrema, and the spin–orbit shift", "the two mixed elements' chemical potentials differ as the energies of formation of AlN and GaN do, or as nearly as the contact allows", "in choosing the cells, any more or less N than a stoichiometric face has was priced at whichever end of the semiconductor's range of chemical potentials favours it least", "AlGaN₂ is an ordered crystal, which stands for the alloy with equal parts"], "electron_barrier_eV": 1.78, "hole_barrier_eV": 2.4, "hse06_band_gap_eV": 4.18, "interface_energy_J_per_m2": 1.68, "interface_energy_with_no_reservoir_J_per_m2": 1.83, "values_are": "means over the cells", "cells_without_a_result": 0, "barrier_standard_error_eV": 0.27, "barrier_standard_error_is": "from the 0.27 eV by which such a contact's cells usually scatter", "chemical_potentials_against_the_elements_eV": {"Al": -2.6, "Ga": -0.65, "N": -0.65, "Nb": -0.59, "Ir": -0.59}, "cells": [{"contact_face": "(110)", "contact_strains_percent": [7.0, -4.3], "area_angstrom2": 64.1, "formula": "Al36Ga39Ir28N76Nb29", "electron_barrier_eV": 1.78, "hole_barrier_eV": 2.4, "interface_energy_J_per_m2": 1.68, "rough_electron_barrier_at_the_opposite_face_eV": 1.25, "k_mesh": [4, 4, 1], "largest_force_eV_per_angstrom": 0.114, "relaxation_settled": true, "thickest_mixed_layer_angstrom": 0.2, "contact_atoms": 57, "contact_atoms_over_3.6_angstrom_from_the_semiconductors": 39, "structure_from_the_learned_potential": {"lattice_angstrom": [[3.145, 5.098, 0.0], [-9.436, 5.098, 0.0], [2.818, 0.887, 41.171]], "species": ["Ir", "Nb", "Ir", "Nb", "Ir", "Nb", "Nb", "Ir", "Nb", "Ir", "Ir", "Ir", "Nb", "Nb", "Nb", "Nb", "Ga", "N", "Ga", "N", "Ga", "Ga", "N", "N", "N", "N", "Al", "Al", "N", "N", "Al", "Al", "N", "Ga", "Ga", "N", "N", "Ga", "N", "Ga", "N", "N", "Al", "Al", "N", "Al", "N", "Al", "N", "N", "N", "N", "Ga", "Ga", "Ga", "Ga", "Al", "N", "Al", "N", "Al", "N", "Al", "N", "Ga", "N", "Ga", "N", "Ga", "N", "Ga", "N", "Al", "N", "Al", "N", "Al", "N", "Al", "N", "Ga", "N", "Ga", "N", "Ga", "N", "Ga", "N", "Al", "N", "Al", "N", "Al", "N", "Al", "N", "Ga", "N", "Ga", "N", "Ga", "N", "Ga", "N", "Al", "N", "Al", "N", "Al", "N", "Al", "N", "Ga", "N", "Ga", "N", "Ga", "N", "Ga", "N", "Al", "N", "Al", "N", "Al", "N", "Al", "N", "Ga", "N", "Ga", "N", "Ga", "N", "Ga", "N", "Al", "Al", "Al", "N", "Al", "N", "N", "N", "N", "Ga", "N", "Ga", "N", "N", "Ga", "Ga", "Al", "N", "Al", "N", "Al", "Al", "N", "N", "N", "N", "N", "N", "Nb", "Ga", "Ga", "Ga", "Nb", "Nb", "Nb", "Ir", "Ir", "Ir", "Ir", "Ir", "Nb", "Nb", "Nb", "Nb", "Ir", "Ir", "Ir", "Ir", "Nb", "Nb", "Nb", "Nb", "Ir", "Ir", "Ir", "Ir", "Nb", "Nb", "Nb", "Nb", "Ir", "Ir", "Ir", "Ir", "Nb", "Nb", "Nb", "Nb", "Ir", "Ir", "Ir", "Ir"], "cartesian_positions_angstrom": [[-5.983, 7.785, -17.347], [1.254, 4.234, -17.348], [-0.399, 1.354, -17.077], [-3.176, 2.673, -17.047], [-1.253, 5.311, -17.14], [-3.358, 7.016, -17.055], [-7.436, 5.303, -16.935], [-4.845, 4.882, -17.046], [-1.047, 3.263, -15.551], [-7.74, 7.87, -15.186], [-5.024, 3.133, -15.087], [-4.802, 8.209, -15.049], [-1.54, 5.787, -14.387], [1.584, 5.409, -14.504], [-4.745, 5.604, -14.392], [-7.862, 5.44, -14.112], [-2.976, 2.862, -13.467], [0.053, 5.747, -13.212], [-0.051, 2.628, -13.224], [-3.151, 5.648, -13.153], [-3.241, 7.796, -13.122], [-6.326, 7.786, -13.148], [-0.139, 0.514, -13.076], [-6.231, 5.663, -13.012], [-3.135, 3.204, -11.479], [0.019, 3.221, -11.398], [0.014, 5.124, -11.371], [-3.141, 5.08, -11.329], [-3.158, 8.295, -11.299], [-6.298, 8.295, -11.312], [-6.318, 10.178, -11.256], [-6.278, 5.079, -11.226], [-1.56, 5.668, -10.474], [-1.584, 2.554, -10.491], [-1.53, 7.627, -10.484], [1.553, 5.685, -10.432], [-4.695, 5.66, -10.41], [-7.886, 7.629, -10.422], [-7.878, 5.669, -10.415], [-4.723, 7.613, -10.394], [-1.576, 3.207, -8.674], [-4.706, 3.193, -8.666], [-1.566, 5.101, -8.627], [1.561, 5.106, -8.601], [1.567, 3.211, -8.633], [-4.704, 5.085, -8.588], [-4.722, 8.304, -8.615], [-7.871, 5.097, -8.58], [-3.133, 5.673, -7.721], [-6.287, 5.672, -7.716], [-0.006, 5.678, -7.72], [-0.011, 0.584, -7.714], [-3.139, 2.543, -7.724], [-0.012, 2.548, -7.719], [-3.133, 7.636, -7.717], [-6.298, 7.638, -7.702], [-3.141, 5.105, -5.891], [-3.145, 3.211, -5.918], [-0.002, 5.106, -5.891], [-0.003, 3.212, -5.914], [-6.289, 5.103, -5.886], [-3.142, 8.308, -5.914], [-0.002, 0.01, -5.887], [-6.292, 8.312, -5.905], [-4.718, 2.55, -4.994], [-1.573, 5.681, -4.994], [-1.573, 2.55, -4.994], [1.573, 5.681, -4.994], [-4.718, 7.647, -4.994], [-4.718, 5.681, -4.994], [1.573, 2.55, -4.994], [-7.864, 5.681, -4.994], [-1.573, 5.109, -3.178], [-1.573, 3.217, -3.178], [1.573, 5.109, -3.178], [1.573, 3.217, -3.178], [-4.718, 5.109, -3.178], [-4.718, 3.217, -3.178], [-7.864, 5.109, -3.178], [-4.718, 8.314, -3.178], [-3.145, 2.55, -2.27], [0.0, 5.681, -2.27], [0.0, 2.55, -2.27], [0.0, 0.584, -2.27], [-3.145, 7.647, -2.27], [-3.145, 5.681, -2.27], [-6.291, 7.647, -2.27], [-6.291, 5.681, -2.27], [0.0, 5.109, -0.454], [0.0, 3.217, -0.454], [0.0, 0.012, -0.454], [-6.291, 8.314, -0.454], [-3.145, 5.109, -0.454], [-3.145, 3.217, -0.454], [-6.291, 5.109, -0.454], [-3.145, 8.314, -0.454], [-1.573, 2.55, 0.454], [1.573, 5.681, 0.454], [1.573, 2.55, 0.454], [-7.864, 5.681, 0.454], [-4.718, 2.55, 0.454], [-1.573, 5.681, 0.454], [-4.718, 7.647, 0.454], [-4.718, 5.681, 0.454], [1.573, 5.109, 2.27], [1.573, 3.217, 2.27], [-7.864, 5.109, 2.27], [-4.718, 8.314, 2.27], [-1.573, 5.109, 2.27], [-1.573, 3.217, 2.27], [-4.718, 5.109, 2.27], [-4.718, 3.217, 2.27], [0.0, 2.55, 3.178], [0.0, 0.584, 3.178], [-6.291, 7.647, 3.178], [-6.291, 5.681, 3.178], [-3.145, 2.55, 3.178], [0.0, 5.681, 3.178], [-3.145, 7.647, 3.178], [-3.145, 5.681, 3.178], [0.0, 0.012, 4.994], [-6.291, 8.314, 4.994], [-6.291, 5.109, 4.994], [-3.145, 8.314, 4.994], [0.0, 5.109, 4.994], [0.0, 3.217, 4.994], [-3.145, 5.109, 4.994], [-3.145, 3.217, 4.994], [1.565, 2.562, 5.9], [-7.87, 5.695, 5.891], [-4.718, 7.646, 5.876], [-4.715, 5.684, 5.891], [-1.571, 2.555, 5.918], [1.572, 5.687, 5.922], [-4.712, 2.544, 5.89], [-1.569, 5.676, 5.913], [-4.708, 5.096, 7.677], [-7.881, 5.115, 7.678], [-1.556, 5.095, 7.715], [-4.718, 8.318, 7.696], [1.574, 5.127, 7.734], [-4.706, 3.206, 7.722], [1.554, 3.231, 7.736], [-1.573, 3.203, 7.774], [-6.299, 5.694, 8.536], [-3.144, 7.621, 8.563], [-3.136, 5.666, 8.599], [-6.296, 7.655, 8.57], [0.014, 0.606, 8.65], [-0.003, 5.675, 8.668], [-3.157, 2.544, 8.681], [0.007, 2.571, 8.698], [-6.292, 5.116, 10.294], [-3.167, 8.334, 10.378], [-3.14, 5.112, 10.402], [-6.292, 8.349, 10.39], [-6.264, 10.245, 10.449], [-0.003, 5.124, 10.478], [-3.181, 3.233, 10.517], [0.006, 3.222, 10.571], [-4.756, 5.771, 11.122], [-7.774, 5.658, 11.331], [-1.588, 5.748, 11.347], [1.585, 5.708, 11.338], [-4.736, 7.635, 11.47], [-4.771, 2.73, 11.541], [1.594, 2.648, 11.553], [-1.606, 2.676, 11.576], [-7.093, 5.538, 13.266], [-2.071, 5.638, 13.33], [1.786, 5.417, 13.331], [-6.386, 8.226, 13.66], [-3.368, 7.956, 13.659], [-1.965, 3.095, 14.008], [-4.376, 4.428, 14.0], [0.494, 1.911, 14.231], [-4.669, 6.614, 15.462], [0.024, 4.238, 15.403], [-4.048, 2.423, 15.608], [-8.791, 4.756, 15.726], [-1.554, 1.247, 15.94], [-2.452, 5.094, 15.952], [-6.27, 4.16, 15.964], [-7.127, 7.415, 16.102], [1.777, 4.241, 17.862], [-1.703, 3.199, 17.768], [-2.864, 6.995, 17.809], [-6.521, 5.73, 18.016], [-5.12, 8.336, 17.941], [0.396, 1.514, 17.964], [-0.413, 5.747, 17.842], [-4.265, 4.194, 17.878], [0.023, 3.762, 19.929], [-3.86, 2.478, 19.842], [-4.677, 6.255, 19.914], [-8.76, 4.93, 20.076], [-7.092, 7.544, 19.967], [-1.577, 1.217, 19.943], [-2.327, 5.034, 19.844], [-6.312, 3.726, 19.942], [-1.795, 3.3, 21.946], [-2.887, 6.834, 21.87], [-6.487, 5.649, 21.937], [1.749, 4.241, 22.084], [0.4, 1.805, 21.964], [-0.353, 5.841, 21.98], [-4.299, 4.15, 21.926], [-5.189, 8.168, 21.995]]}, "structure_relaxed_in_r2scan": {"lattice_angstrom": [[3.145, 5.098, 0.0], [-9.436, 5.098, 0.0], [2.694, 0.914, 41.054]], "species": ["Ir", "Nb", "Ir", "Nb", "Ir", "Nb", "Nb", "Ir", "Nb", "Ir", "Ir", "Ir", "Nb", "Nb", "Nb", "Nb", "Ga", "N", "Ga", "N", "Ga", "Ga", "N", "N", "N", "N", "Al", "Al", "N", "N", "Al", "Al", "N", "Ga", "Ga", "N", "N", "Ga", "N", "Ga", "N", "N", "Al", "Al", "N", "Al", "N", "Al", "N", "N", "N", "N", "Ga", "Ga", "Ga", "Ga", "Al", "N", "Al", "N", "Al", "N", "Al", "N", "Ga", "N", "Ga", "N", "Ga", "N", "Ga", "N", "Al", "N", "Al", "N", "Al", "N", "Al", "N", "Ga", "N", "Ga", "N", "Ga", "N", "Ga", "N", "Al", "N", "Al", "N", "Al", "N", "Al", "N", "Ga", "N", "Ga", "N", "Ga", "N", "Ga", "N", "Al", "N", "Al", "N", "Al", "N", "Al", "N", "Ga", "N", "Ga", "N", "Ga", "N", "Ga", "N", "Al", "N", "Al", "N", "Al", "N", "Al", "N", "Ga", "N", "Ga", "N", "Ga", "N", "Ga", "N", "Al", "Al", "Al", "N", "Al", "N", "N", "N", "N", "Ga", "N", "Ga", "N", "N", "Ga", "Ga", "Al", "N", "Al", "N", "Al", "Al", "N", "N", "N", "N", "N", "N", "Nb", "Ga", "Ga", "Ga", "Nb", "Nb", "Nb", "Ir", "Ir", "Ir", "Ir", "Ir", "Nb", "Nb", "Nb", "Nb", "Ir", "Ir", "Ir", "Ir", "Nb", "Nb", "Nb", "Nb", "Ir", "Ir", "Ir", "Ir", "Nb", "Nb", "Nb", "Nb", "Ir", "Ir", "Ir", "Ir", "Nb", "Nb", "Nb", "Nb", "Ir", "Ir", "Ir", "Ir"], "cartesian_positions_angstrom": [[-5.9, 7.721, -17.358], [1.238, 4.136, -17.319], [-0.388, 1.431, -17.043], [-3.053, 2.838, -16.866], [-1.133, 5.455, -17.053], [-3.314, 6.961, -16.927], [-7.575, 5.208, -16.932], [-4.928, 4.88, -17.008], [-0.907, 3.371, -15.519], [-7.638, 7.693, -15.216], [-5.082, 3.178, -15.034], [-4.882, 8.171, -15.025], [-1.527, 5.83, -14.279], [1.593, 5.502, -14.659], [-4.778, 5.598, -14.358], [-7.867, 5.415, -14.063], [-2.908, 2.934, -13.558], [0.106, 5.808, -13.218], [0.019, 2.61, -13.228], [-3.184, 5.665, -13.115], [-3.311, 7.791, -13.116], [-6.353, 7.767, -13.11], [-0.138, 0.541, -13.085], [-6.24, 5.678, -12.946], [-3.125, 3.216, -11.491], [0.027, 3.24, -11.394], [0.031, 5.146, -11.402], [-3.147, 5.08, -11.326], [-3.167, 8.296, -11.284], [-6.305, 8.315, -11.284], [-6.324, 10.198, -11.279], [-6.285, 5.075, -11.203], [-1.551, 5.678, -10.476], [-1.581, 2.575, -10.516], [-1.521, 7.634, -10.515], [1.556, 5.708, -10.425], [-4.698, 5.668, -10.385], [-7.892, 7.643, -10.419], [-7.888, 5.683, -10.394], [-4.731, 7.62, -10.391], [-1.574, 3.215, -8.671], [-4.704, 3.194, -8.664], [-1.562, 5.11, -8.644], [1.561, 5.117, -8.615], [1.566, 3.219, -8.614], [-4.704, 5.086, -8.589], [-4.722, 8.307, -8.596], [-7.877, 5.102, -8.583], [-3.13, 5.676, -7.715], [-6.289, 5.675, -7.706], [-0.005, 5.685, -7.716], [-0.013, 0.59, -7.705], [-3.137, 2.549, -7.734], [-0.016, 2.554, -7.723], [-3.129, 7.637, -7.725], [-6.299, 7.64, -7.702], [-3.14, 5.105, -5.898], [-3.144, 3.209, -5.914], [-0.002, 5.109, -5.9], [-0.003, 3.213, -5.907], [-6.29, 5.102, -5.891], [-3.141, 8.305, -5.909], [-0.004, 0.011, -5.892], [-6.292, 8.311, -5.897], [-4.718, 2.55, -4.994], [-1.573, 5.681, -4.994], [-1.573, 2.55, -4.994], [1.573, 5.681, -4.994], [-4.718, 7.647, -4.994], [-4.718, 5.681, -4.994], [1.573, 2.55, -4.994], [-7.864, 5.681, -4.994], [-1.573, 5.109, -3.178], [-1.573, 3.217, -3.178], [1.573, 5.109, -3.178], [1.573, 3.217, -3.178], [-4.718, 5.109, -3.178], [-4.718, 3.217, -3.178], [-7.864, 5.109, -3.178], [-4.718, 8.314, -3.178], [-3.145, 2.55, -2.27], [0.0, 5.681, -2.27], [0.0, 2.55, -2.27], [0.0, 0.584, -2.27], [-3.145, 7.647, -2.27], [-3.145, 5.681, -2.27], [-6.291, 7.647, -2.27], [-6.291, 5.681, -2.27], [0.0, 5.109, -0.454], [0.0, 3.217, -0.454], [0.0, 0.012, -0.454], [-6.291, 8.314, -0.454], [-3.145, 5.109, -0.454], [-3.145, 3.217, -0.454], [-6.291, 5.109, -0.454], [-3.145, 8.314, -0.454], [-1.573, 2.55, 0.454], [1.573, 5.681, 0.454], [1.573, 2.55, 0.454], [-7.864, 5.681, 0.454], [-4.718, 2.55, 0.454], [-1.573, 5.681, 0.454], [-4.718, 7.647, 0.454], [-4.718, 5.681, 0.454], [1.573, 5.109, 2.27], [1.573, 3.217, 2.27], [-7.864, 5.109, 2.27], [-4.718, 8.314, 2.27], [-1.573, 5.109, 2.27], [-1.573, 3.217, 2.27], [-4.718, 5.109, 2.27], [-4.718, 3.217, 2.27], [0.0, 2.55, 3.178], [0.0, 0.584, 3.178], [-6.291, 7.647, 3.178], [-6.291, 5.681, 3.178], [-3.145, 2.55, 3.178], [0.0, 5.681, 3.178], [-3.145, 7.647, 3.178], [-3.145, 5.681, 3.178], [0.0, 0.012, 4.994], [-6.291, 8.314, 4.994], [-6.291, 5.109, 4.994], [-3.145, 8.314, 4.994], [0.0, 5.109, 4.994], [0.0, 3.217, 4.994], [-3.145, 5.109, 4.994], [-3.145, 3.217, 4.994], [1.565, 2.56, 5.908], [-7.87, 5.694, 5.882], [-4.718, 7.645, 5.886], [-4.715, 5.686, 5.879], [-1.57, 2.554, 5.929], [1.574, 5.687, 5.912], [-4.711, 2.544, 5.9], [-1.567, 5.678, 5.899], [-4.705, 5.1, 7.68], [-7.881, 5.112, 7.683], [-1.548, 5.096, 7.716], [-4.715, 8.314, 7.694], [1.577, 5.125, 7.74], [-4.7, 3.208, 7.715], [1.559, 3.229, 7.727], [-1.564, 3.201, 7.769], [-6.3, 5.695, 8.522], [-3.135, 7.627, 8.58], [-3.127, 5.677, 8.571], [-6.295, 7.65, 8.581], [0.018, 0.603, 8.641], [0.004, 5.676, 8.656], [-3.154, 2.545, 8.693], [0.017, 2.568, 8.712], [-6.284, 5.124, 10.297], [-3.143, 8.348, 10.372], [-3.126, 5.124, 10.386], [-6.317, 8.352, 10.382], [-6.267, 10.243, 10.46], [0.007, 5.124, 10.491], [-3.174, 3.244, 10.505], [0.03, 3.217, 10.568], [-4.737, 5.822, 11.048], [-7.769, 5.627, 11.333], [-1.581, 5.767, 11.316], [1.588, 5.718, 11.332], [-4.744, 7.664, 11.441], [-4.762, 2.759, 11.591], [1.602, 2.632, 11.618], [-1.599, 2.665, 11.551], [-7.092, 5.454, 13.301], [-2.072, 5.574, 13.288], [1.809, 5.46, 13.348], [-6.349, 8.238, 13.68], [-3.379, 7.876, 13.636], [-1.923, 3.126, 13.965], [-4.434, 4.517, 13.947], [0.478, 1.959, 14.184], [-4.78, 6.665, 15.46], [0.091, 4.306, 15.351], [-4.036, 2.446, 15.47], [-8.778, 4.833, 15.78], [-1.554, 1.298, 15.948], [-2.479, 5.149, 15.904], [-6.3, 4.14, 15.937], [-7.203, 7.429, 16.083], [1.772, 4.29, 17.834], [-1.682, 3.32, 17.706], [-2.891, 7.008, 17.743], [-6.57, 5.714, 18.02], [-5.17, 8.205, 17.92], [0.368, 1.647, 17.979], [-0.442, 5.873, 17.768], [-4.313, 4.113, 17.819], [0.067, 3.95, 19.925], [-3.834, 2.513, 19.825], [-4.776, 6.159, 19.912], [-8.801, 4.955, 20.048], [-7.134, 7.59, 19.93], [-1.566, 1.352, 19.945], [-2.362, 5.051, 19.76], [-6.366, 3.673, 19.879], [-1.757, 3.476, 21.97], [-2.958, 6.799, 21.795], [-6.643, 5.618, 21.923], [1.699, 4.334, 22.051], [0.381, 1.932, 21.973], [-0.385, 6.03, 22.003], [-4.326, 4.092, 21.877], [-5.234, 8.134, 21.888]]}}], "notes_on_the_results": {"notes": ["the search could add or remove atoms at the chemical potentials given, as if from a reservoir, and the interface energy includes what that gained; had the two crystals been their only source, with pure elements left over or the alloy's proportions shifted, the same cells would give 1.83 J/m², or less if those elements reacted in turn"]}, "run_times": ["structure search with the learned potential PET-MAD (208 atoms): 1,300 s on 16 vCPUs (AMD EPYC).", "r²SCAN relaxation in our DFT code (208 atoms): 610 s on 16 vCPUs (Intel Xeon).", "r²SCAN single point in our DFT code (208 atoms): 1,653 s on 16 vCPUs (AMD EPYC)."]}